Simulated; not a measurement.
{"formula": "Sr2VO3(PO4)", "space_group": "Cm", "property": "electric field gradients and quadrupole couplings", "method": {"name": "r²SCAN", "program": "dft", "known_error": "In our tests on 74 crystals, 83 quadrupole couplings of various elements lay typically 10% from the measured ones, and within 25% four times in five, though small ones can be far off."}, "notes": ["The gradients are for atoms at rest. Vzz is the tensor's principal value of largest size. A coupling is the size of eQVzz/h, for the isotope's tabulated quadrupole moment Q (Stone, IAEA, INDC(NDS)-0833, 2021). A site's number counts its element's sites in the structure's order.", "The remaining notes are on the crystal's structure and ground state.", "In our tests on thirteen oxides of pentavalent V, the gap in r²SCAN was from 13% narrower than the measured one to 30% wider, and more often wider."], "caution": "Some of these results are doubtful; see the notes after them.", "values": {"sites": {"Sr": {"Vzz_1e21_V_per_m2": 6.17, "asymmetry": 0.5, "isotope": "87Sr", "quadrupole_coupling_size_MHz": 45.5, "highest_NQR_line_MHz": 7.43}, "V": {"Vzz_1e21_V_per_m2": 3.29, "asymmetry": 0.11, "Vzz_axis": "towards a neighbouring O", "isotope": "51V", "quadrupole_coupling_size_MHz": 4.14, "highest_NQR_line_MHz": 0.886}, "P": {"Vzz_1e21_V_per_m2": 4.85, "asymmetry": 0.12}, "O1": {"Vzz_1e21_V_per_m2": -1.99, "asymmetry": 0.82, "isotope": "17O", "quadrupole_coupling_size_MHz": 1.23, "highest_NQR_line_MHz": 0.336}, "O2": {"Vzz_1e21_V_per_m2": 10.3, "asymmetry": 0.09, "isotope": "17O", "quadrupole_coupling_size_MHz": 6.37, "highest_NQR_line_MHz": 1.91}, "O3": {"Vzz_1e21_V_per_m2": 8.75, "asymmetry": 0.08, "isotope": "17O", "quadrupole_coupling_size_MHz": 5.41, "highest_NQR_line_MHz": 1.62}, "O4": {"Vzz_1e21_V_per_m2": 8.71, "asymmetry": 0.22, "isotope": "17O", "quadrupole_coupling_size_MHz": 5.39, "highest_NQR_line_MHz": 1.6}, "O5": {"Vzz_1e21_V_per_m2": -2.21, "asymmetry": 0.6, "isotope": "17O", "quadrupole_coupling_size_MHz": 1.37, "highest_NQR_line_MHz": 0.387}}}, "structure": {"cell": {"a": 7.415, "b": 9.676, "c": 4.862, "beta": 100.67}, "sites": [["Sr", "4b", 0, 0.1964, 0], ["V", "2a", 0.2993, 0, 0.5773], ["P", "2a", 0.7253, 0, 0.412], ["O", "2a", 0.1497, 0, 0.2742], ["O", "2a", 0.5287, 0, 0.5021], ["O", "2a", 0.8671, 0, 0.6824], ["O", "4b", 0.2346, 0.3686, 0.2395], ["O", "4b", 0.267, 0.1428, 0.7602]], "relaxed_in": "r²SCAN", "starting_structure": "a calculated one from the Open Quantum Materials Database"}, "ground_state": {"method": "r²SCAN", "program": "dft", "energy_above_hull_meV_per_atom": 37, "magnetic_order": "none"}, "notes_on_the_results": {"notes": ["By Löwdin's projections, V's d orbitals hold 3.26 electrons, and dxy + dx²−y² − (dxz + dyz)/2 − dz² is +0.17, with z along the axis of Vzz. These counts move charge from anions to cations, so they compare only between sites with like neighbours, and to about 0.03 electron. A positive imbalance makes Vzz more positive, but uneven p orbitals, which aren't counted, often outweigh it.", "Where the asymmetry is near 1, Vzz's sign and axis say little."]}, "run_times": {"this_property": ["r²SCAN single point with electric field gradients (11 atoms, 252 k-points): 29 s on 4 vCPUs (AMD EPYC).", "r²SCAN single point (11 atoms, 252 k-points): 39 s on 4 vCPUs (AMD EPYC).", "Together these used 4.5 vCPU-minutes."]}}